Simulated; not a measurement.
{"formula": "LiGeSe2", "space_group": "P-1", "property": "point defect", "of": {"defect": "S on Se's site", "site": ["Se", "2i", 0.2438, 0.0181, 0.7482]}, "method": {"name": "HSE06 supercell at one k-point, with the atoms held where r²SCAN left them after a search in PBEsol, and corrected for its size", "program": "VASP 6.6.1, with our DFT code for the band gap and the permittivities, and pydefect 0.10.1 for the correction"}, "notes": ["An electron that might trap itself beside it wasn't sought.", "The remaining notes are on the crystal's structure and ground state.", "The gap in r²SCAN is typically 20 to 30% too narrow, by our tests."], "caution": "Some of these results are doubtful; see the notes after them.", "values": {"stable_charges": null, "transition_levels": null}, "structure": {"cell": {"a": 6.873, "b": 8.739, "c": 10.722, "alpha": 74.21, "beta": 76.09, "gamma": 68.93}, "sites": [["Li", "1a", 0, 0, 0], ["Li", "1f", 0.5, 0, 0.5], ["Li", "2i", 0.0093, 0.3525, 0.6913], ["Li", "2i", 0.4697, 0.3136, 0.176], ["Ge", "2i", 0.0405, 0.0275, 0.2948], ["Ge", "2i", 0.0521, 0.742, 0.5962], ["Ge", "2i", 0.0674, 0.616, 0.947], ["Se", "2i", 0.231, 0.3289, 0.4197], ["Se", "2i", 0.2391, 0.1417, 0.0957], ["Se", "2i", 0.2438, 0.0181, 0.7482], ["Se", "2i", 0.2605, 0.6643, 0.0712], ["Se", "2i", 0.2735, 0.5305, 0.7441], ["Se", "2i", 0.2945, 0.7849, 0.3965]], "relaxed_in": "r²SCAN", "starting_structure": "a measured one from the Crystallography Open Database"}, "ground_state": {"method": "r²SCAN", "program": "our DFT code", "energy_above_hull_meV_per_atom": 0, "magnetic_order": "none"}, "notes_on_the_results": {"notes": ["Charges from +2 to −2 were calculated, in a supercell of 72 atoms whose images lie 11.8 Å apart. There, at one mean-value k-point, away from Γ, VASP relaxed 18 defect structures with PBEsol, and then, with r²SCAN, the best at each charge that the defect held. A relaxation stops, often at its first step in the second functional, once it is predicted to gain under 4 meV more in the first or 8 meV in the second, and that gain is counted. One that runs out of steps may have up to 50 meV left. The size correction (after Kumagai and Oba) uses a static permittivity of 11 to 22 by axis. Of three sites it is on the one that is lowest at a charge of 0, by 0.01 and 0.06 eV in PBEsol. Its other charges were started only there, and on another site its levels may differ. Of the six sites that Se has, only three were calculated.", "VASP then ran HSE06 on four of the defect's structures and on the perfect cell, with the atoms held. Those are the states that were stable in r²SCAN or might become so, and the hybrid hasn't tested any other charge. The valence-band top is the perfect cell's highest level, moved by r²SCAN's step from its k-point to the true top, and the gap of 2.1 eV is HSE06's by our DFT code.", "Its levels in HSE06 aren't settled, since the study in r²SCAN, with self-interaction taken out, traps a hole on it, and the hybrid binds it less than that study does, and by under 0.6 eV if at all, on a structure from that study.", "Counting from the valence-band top, the study from r²SCAN's energies, in the same gap, has (+1/0) at 0.39 eV. That study's energy at a charge of +1 isn't plain r²SCAN's, whose self-interaction tends to spread a carrier. The trapped hole's energy is taken from its orbital, as calculated in the same structure without that carrier. Not all of that study's levels are settled.", "These further numbers aren't settled. By HSE06's own states, at +2, +1 and 0, the metastable (+1/0) lies 0.24 eV above the valence-band top, and (+2/0) lies 0.33 eV above the valence-band top."], "on_the_method": {"known_error": "This sort of defect wasn't checked systematically, but donors' levels deeper than 0.1 eV were 0.3 eV from measured ones on average, and anion vacancies' 0.5 eV."}}, "run_times": {"this_property": ["Our DFT code, r²SCAN single point (24 atoms, 18 k-points): 18 s on 4 vCPUs (AMD EPYC).", "Our DFT code, HSE06 single point with band energies (24 atoms, 18 k-points, bands at 4 k-points): 3.5 min on 32 vCPUs (AMD EPYC).", "Our DFT code, r²SCAN single point with band energies (24 atoms, 48 k-points, bands at 4 k-points): 17 s on 16 vCPUs (AMD EPYC).", "Our DFT code, r²SCAN DFPT Γ-point phonons, permittivity and Born charges with their ground state (24 atoms, 30 k-points, further k-points of its own for the field's response): 5.2 min on 16 vCPUs (AMD EPYC).", "Our DFT code, r²SCAN DFPT Γ-point phonons with their ground state (24 atoms, 120 k-points): 8.8 min on 16 vCPUs (AMD EPYC).", "pydefect, finite-size charge corrections, 27 runs: 2 to 5 s each on 4 vCPUs (AMD EPYC), summing to 86 s.", "Its runs, timed or not, include those on the perfect crystal, and the semilocal search for the defect's structures."]}}